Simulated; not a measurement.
{"formula": "Cu2SiSe3", "space_group": "Cc", "property": "point defect", "of": {"defect": "P on Si's site"}, "method": {"name": "r²SCAN supercell at one k-point, searched from several starting structures in PBEsol, corrected for its size, and set against HSE06's band edges", "program": "VASP 6.6.1, with our DFT code for the band edges and the permittivity, and pydefect 0.10.1 for the correction", "known_error": "Twenty donors' levels were 0.15 eV from measured ones on average, but the seven deeper than 0.1 eV were 0.4 off and the worst 1.4; formation energies were 0.5 eV off for Schottky and Frenkel pairs, nearly all in halides, and a like calculation of neutral oxygen vacancies was 0.8 eV off."}, "notes": ["Charges from +1 to −1 were calculated, in a supercell of 48 atoms whose images lie 10.2 Å apart. There, at one mean-value k-point, away from Γ, VASP relaxed nine defect structures with PBEsol, and then, with r²SCAN, the best at each charge that the defect held. A relaxation stops, often at its first step in the second functional, once it is predicted to gain under 4 meV more in the first or 8 meV in the second, and that gain is counted. One that runs out of steps may have up to 50 meV left. The size correction (after Kumagai and Oba) uses a static permittivity of 11.2 to 13.8 by axis.", "The remaining notes are on the crystal's structure and ground state.", "r²SCAN puts Cu's and Ag's filled d levels too high, so such a compound's gap is typically 0.6 to 1.1 eV too narrow, and can close."], "caution": "Some of these results are doubtful; see the notes after them.", "structure": {"cell": {"a": 6.676, "b": 11.727, "c": 6.681, "beta": 108.48}, "sites": [["Cu", "4a", 0, 0.0867, 0], ["Cu", "4a", 0.0088, 0.2548, 0.5013], ["Si", "4a", 0.0262, 0.4151, 0.0227], ["Se", "4a", 0.3828, 0.4152, 0.1217], ["Se", "4a", 0.3876, 0.0786, 0.143], ["Se", "4a", 0.3875, 0.2418, 0.6251]], "relaxed_in": "r²SCAN", "starting_structure": "a calculated one from the Materials Project"}, "values": {"host_band_gap_eV": 1.4, "stable_charges": [1, 0, -1], "transition_levels": [{"charges": "+1/0", "above_valence_band_eV": 0.44, "below_conduction_band_eV": 0.96}, {"charges": "0/-1", "above_valence_band_eV": 0.84, "below_conduction_band_eV": 0.56}], "formation_energy_with_fermi_level_at_valence_band_top_eV": {"+1": 1.2, "0": 1.64, "-1": 2.48}, "formation_energy_with_fermi_level_in_mid_gap_eV": 1.64, "growth_for_these_energies": {"favours_the_defect": "most", "chemical_potentials_from_elements_at_0_K_eV": {"P": -0.33, "Si": -0.33}, "in_equilibrium_with": ["the phases into which the crystal would decompose, in its place", "solid Cu₃SiSe₄ from OQMD", "solid SiSe₂ (structure by analogy)", "solid Cu₂P from Alexandria"]}, "unpaired_electrons": {"+1": 0, "0": 1, "-1": 0}}, "ground_state": {"method": "r²SCAN", "program": "our DFT code", "energy_above_hull_meV_per_atom": 19, "magnetic_order": "none"}, "notes_on_the_results": {"notes": ["Aligned by the mean electrostatic potential, HSE06's valence-band top lies 0.57 eV below r²SCAN's, and its conduction-band bottom 0.14 eV above r²SCAN's, whose gap is 0.68 eV with the supercell's settings. Unless it is said below, a deep level stays put while those edges move, so its depth changes by that edge's shift.", "At a charge of +1, it has 4 Se at 2.25 to 2.56 Å, where Si had 4 Se at 2.26 to 2.41 Å. At a charge of 0, with one unpaired electron and 33% of the atoms' spin on one Se and one P, it has 3 Se at 2.26 to 2.43 Å, where Si had 4 Se at 2.26 to 2.41 Å. At a charge of −1, it has 3 Se at 2.29 to 2.48 Å, where Si had 4 Se at 2.26 to 2.41 Å.", "These energies put the crystal 19 meV per atom above its competing phases of other formulas, which is within the functional's error, so it is taken as level with them, which narrows the chemical potentials' range or fixes them.", "The following capture's numbers are only for information, and aren't settled, since its level may in truth be shallow. At a charge of −1 the defect can capture a hole from the valence-band top, which frees 0.84 eV. The atoms then move, by 2.9 amu^½ Å in mass-weighted distance, and give 0.11 eV to phonons, so the emission peaks at 0.73 eV. Of that relaxation, 0.02 eV is the correction for the cell's size, mostly for the ions' polarisation beyond it. The motion and its forces are only those within the cell. By the forces that set off that motion, the phonons' mean energy is 18 meV, and so the Huang–Rhys factor is 6.2. That makes the band 0.11 eV wide at half its height in the cold, and 0.18 eV at 300 K. The two states' parabolas cross 1.2 eV up, which is the classical barrier to capture without light. Any error in HSE06's gap passes into these energies.", "The level (+1/0) lies inside r²SCAN's own valence band, and would leave the gap if it moved with that edge to HSE06's. The depth of the level (0/−1) is nearly all the valence-band top's move to HSE06's and the size correction, so it may in truth be shallow. Only the nearest neighbours are listed, so longer bonds may be left out."]}, "run_times": {"this_property": ["Our DFT code, r²SCAN single point (12 atoms, 36 k-points): 16 s on 4 vCPUs (AMD EPYC).", "Our DFT code, HSE06 single point with band energies (12 atoms, 4×4×4 k-mesh, bands at 1 k-point): 2.0 min on 16 vCPUs (AMD EPYC).", "Our DFT code, r²SCAN single point with band energies (12 atoms, 80 k-points, bands at 4 k-points): 26 s on 4 vCPUs (AMD EPYC).", "Our DFT code, r²SCAN DFPT Γ-point phonons, permittivity and Born charges with their ground state (12 atoms, 180 k-points, 180-point k-mesh for the density and further k-points of its own for the field's response): 3.1 min on 16 vCPUs (AMD EPYC).", "pydefect, finite-size charge corrections, 9 runs: 1 to 3 s each on 4 vCPUs (AMD EPYC), summing to 22 s.", "Its runs, timed or not, include those on the perfect crystal, and any on an element, but not those behind its hull of competing phases."]}}